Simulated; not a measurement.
{"formula": "FeGe", "space_group": "P2_13", "property": "vacancy", "of": {"defect": "Ge vacancy", "ends_as": "Fe on Ge's site beside a vacancy of Fe", "charge": 0}, "method": {"name": "r²SCAN supercell, relaxed in a fixed cell", "program": "dft", "known_error": "In 25 pure metals the vacancy's energy was 0.3 eV from the measured one on average and up to 1.1 eV off; no alloy or metallic compound was checked, and of magnetic compounds only two oxides, whose O vacancies were 0.3 and 0.9 eV too high."}, "notes": ["It is in an antiferromagnetic supercell of 64 atoms that repeats every 9.6 Å.", "The remaining notes are on the crystal's structure and ground state.", "A real form can lie above another if it is made at high pressure or temperature. DFT can also misrank two forms, as r²SCAN puts rutile above anatase, and hcp Co above bcc.", "r²SCAN puts the magnetic metals Cr, Fe and Co too low in energy beside many of their compounds, so one that has been made can seem unstable, most of all where that element is among its competing phases.", "r²SCAN can give a metal moments that are too large, or that the real one lacks, and can choose the wrong order."], "caution": "Some of these results are doubtful; see the notes after them.", "values": {"formation_energy_with_its_atom_put_in_its_element_eV": 0.86, "the_same_with_no_atom_moved_eV": 1.32, "element_as": "Ge (space group Fd-3m)", "change_of_net_moment_muB": 1.2}, "structure": {"cell": {"a": 4.723}, "sites": [["Fe", "4a", 0.1146, 0.1146, 0.1146], ["Ge", "4a", 0.4074, 0.4074, 0.4074]], "relaxed_in": "r²SCAN", "starting_structure": "a measured one from the Crystallography Open Database"}, "ground_state": {"method": "r²SCAN", "program": "dft", "energy_above_hull_meV_per_atom": 164, "magnetic_order": "antiferromagnetic"}, "notes_on_the_results": {"notes": ["Relaxing moves the nearest atoms: 7 Fe by between 2.23 Å inwards and 0.10 Å outwards; 2 Ge by 0.12 to 0.27 Å inwards. One Fe atom moves into the empty site and leaves its own, so the defect is an antisite beside a vacancy of Fe. The distances that shorten by 0.4 Å or more, to under 3.6 Å, are 2 Fe–Fe from 4.49 to 2.60 Å, 1 Fe–Fe from 4.61 to 2.60 Å, 1 Fe–Ge from 4.37 to 2.70 Å, 1 Fe–Ge from 4.25 to 2.85 Å and 1 Fe–Ge from 4.51 to 3.03 Å.", "A learned potential (PET-OMat) gave DFT its first guess. It also pushed the atoms around this vacancy to look for other minima, and the lowest that it reached in that way led DFT to the form that counts. Such a search can miss a still lower one. Also relaxed: the same site from its first guess, 0.14 eV higher (its largest move is Ge's 0.19 Å).", "The crystal lies above a mixture that has elemental Ge, so Ge's chemical potential in it may be above the element's, which would raise the energy by as much.", "The remaining notes are on the crystal's structure and ground state.", "Another structure of this formula, one from the Materials Project in space group P6/mmm, lies 105 meV per atom below the crystal.", "In its magnetic order, a distortion strains the crystal by up to 1.7% and shifts atoms by up to 0.09 Å, which is averaged out in the structure that is given."]}, "run_times": {"this_property": ["The learned potential PET-OMat, relaxations of a supercell with a vacancy (63 atoms, 1 defect position): 32 s on 16 vCPUs (AMD EPYC).", "r²SCAN relaxation in a fixed cell, 3 runs (3×3×3 k-mesh, spin-polarised): from 4.7 min to 5.4 min (both of those: 63 atoms, 6 steps) on 16 vCPUs (AMD EPYC), summing to 15 min.", "r²SCAN single point, 2 runs (spin-polarised): 47 s (8 atoms, 1,536 k-points) and 2.9 min (63 atoms, 3×3×3 k-mesh) on 16 vCPUs (AMD EPYC).", "r²SCAN single point (8 atoms, 216 k-points, spin-polarised): 26 s on 4 vCPUs (AMD EPYC).", "r²SCAN single point, 2 runs (63 atoms, 192 k-points, spin-polarised): 8.1 to 8.5 min each on 32 vCPUs (AMD EPYC).", "Together these used 14 vCPU-hours.", "Its runs, timed or not, include those on the perfect crystal, but not any shared ones behind its element's energy."]}}